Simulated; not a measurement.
{"formula": "K3NaMnCl6", "space_group": "R-3c", "property": "lattice thermal conductivity", "of": {"temperature_K": 600}, "method": {"name": "the phonons' Boltzmann equation with three-phonon, four-phonon and isotope scattering but none by spins, and wave-like tunnelling between branches, on forces from r²SCAN+U+rVV10", "program": "The DFT code, phono3py 4.13 and FourPhonon 1.3, with our own scripts for the force constants", "known_error": "In our tests near 300 K, some in PBEsol, crystals that were too anharmonic for this method or had imaginary modes came out at 0.3 to 4 times the measured value."}, "notes": ["The forces are those of the antiferromagnetic state that was calculated, at 0 K. Heat that the spins carry is left out, and so is their scattering of phonons. That scattering would lower the lattice's part, above all where the spins are disordered. In our test at 300 K, MnF₂, MnO and MnTe, and NiO and Fe₂O₃ with a U, came out at 0.7 to 1.4 times their measured conductivities, but Cr₂O₃ at 3.4 times.", "Wavevectors q are in the reciprocal axes of the conventional cell.", "The remaining notes are on the crystal's structure and ground state.", "In our tests on five chlorides and bromides, the gap in r²SCAN with a U was up to 1.5 eV too narrow.", "r²SCAN+U+rVV10 can choose the wrong magnetic order, or give one to a crystal that really has none."], "caution": "Some of these results are doubtful; see the notes after them.", "structure": {"cell": {"a": 11.932, "c": 13.778}, "sites": [["K", "18e", 0.3793, 0, 0.25], ["Na", "6a", 0, 0, 0.25], ["Mn", "6b", 0, 0, 0], ["Cl", "36f", 0.0282, 0.1834, 0.3898]], "relaxed_in": "r²SCAN+U+rVV10 (U = 1.7 eV on Mn)", "starting_structure": "a measured one from the Crystallography Open Database"}, "values": {"conductivity_W_per_m_K": null}, "ground_state": {"method": "r²SCAN+U+rVV10", "program": "dft", "energy_above_hull_meV_per_atom": 0, "magnetic_order": "antiferromagnetic", "kind_of_order_is_decided_in_this_method": false}, "notes_on_the_results": {"notes": ["The conductivity isn't settled, since in displacements as large as thermal motion's at 600 K the cubic forces are 37.9% of the harmonic ones, and we trust force constants of the lattice at rest only up to 30%. The fitted force constants give no imaginary phonon.", "Its phonons' widths are on average 13.3% of their frequencies, where we trust this perturbation theory only up to 8%. Without four-phonon scattering, whose calculated rates are unsure once they are so high, the mean width would be 7.8%. The solution itself came to 0.55 W/(m K), as a mean over directions. That and the figures below may be far off, and count as no values. In our tests, crystals that were too anharmonic mostly came out at 0.4 to 0.9 times their measured conductivities, but CuI at 4 times. The force constants were fitted to the forces in 64 randomly displaced supercells, with Born charges found by perturbation theory with PBEsol+U, on the crystal as relaxed in that, with a U of 3.9 eV on Mn.", "By direction, the solution came to 0.51 W/(m K) in the plane of a and b, and 0.63 along c.", "The heat capacity is 1.59 MJ/(m³ K). In displacements as large as classical thermal motion's, the cubic forces are 38% of the harmonic ones. The strongest bonds set that figure, which says little of a loosely held atom. Over all the modes, most of which carry little heat, the phonons' widths are on average 13.3% of their frequencies, and would be 7.8% without four-phonon scattering. Four-phonon collisions make 18% of the scattering of those that carry the heat.", "Half of the heat is carried by phonons below 38 cm⁻¹, and nine tenths below 115, in a spectrum that reaches 258. Half is carried by free paths of over 4.2 nm, in modes that hold 0.74% of the heat capacity. Half is carried by phonons that are faster than 2.2 km/s, and half by those that live longer than 1.6 ps. These medians follow whichever modes still carry the heat, so more scattering can raise them.", "By frequency, in steps of 20 cm⁻¹ from zero, the shares of the heat are 14, 38, 23, 9, 4, 3, 2 and 3%, with 5% above 160. By branch, counted from the lowest at each wavevector, the first 6 carry 22, 25, 26, 2, 4 and 1%, and the other 60 together 20%.", "These are the 8 modes with the largest shares of the heat on this mesh of 375 wavevectors, each with its number of equivalent wavevectors, its frequency, speed and lifetime, and their joint share: branch 3 at q = (1/5, 0, 0), ×6, 26 cm⁻¹, 4.0 km/s, 3.8 ps, 5.5%; branch 1 at q = (1/5, 0, 0), ×6, 15 cm⁻¹, 2.3 km/s, 7.7 ps, 3.7%; branch 2 at q = (1/5, 0, 0), ×6, 15 cm⁻¹, 2.3 km/s, 7.3 ps, 3.6%; branch 3 at q = (0, 0, 1/5), ×2, 21 cm⁻¹, 4.4 km/s, 7.7 ps, 3.4%; branch 3 at q = (1/5, 0, 1/5), ×6, 33 cm⁻¹, 3.9 km/s, 3.0 ps, 3.2%; branch 3 at q = (0, 1/5, 1/5), ×6, 33 cm⁻¹, 3.9 km/s, 2.5 ps, 2.8%; branch 2 at q = (0, 1/5, 1/5), ×6, 20 cm⁻¹, 2.5 km/s, 6.1 ps, 2.7%; branch 2 at q = (1/5, 0, 1/5), ×6, 20 cm⁻¹, 2.5 km/s, 5.8 ps, 2.6%. The modes nearest Γ also stand for the longer waves that the mesh misses, so their shares, and those of the lowest frequencies, depend on the mesh. The four-phonon rates are sampled at random, so the lifetime and share of a mode that is scattered mostly that way can be far off.", "It would be 12% higher without four-phonon scattering, the same with one isotope of each element, and the same by relaxation times. Tunnelling between modes gives 54% of it, or 0.30 W/(m K), which is left out of the shares of the heat above. Our own correction for the longest sound waves, which phono3py's mesh samples poorly, gives 6% of the conductivity. In grains of 100 nm, whose walls scatter every phonon, it is 0.53 W/(m K), or 96% as much. That includes 0.30 W/(m K) of tunnelling, which was calculated again with the walls' scattering added to the modes' widths. Of the heat in those grains, tunnelling aside, half is carried below 40 cm⁻¹ and nine tenths below 120, and the lowest three branches carry 71%. With tunnelling, the conductivity within such a grain is 0.50 W/(m K) along a, 0.50 along b and 0.61 along c. Tunnelling isn't calculated again for the mean values without four-phonon scattering and with one isotope of each element, but is held at 0.30 W/(m K).", "By the fitted force constants, the lowest optical mode at Γ is 62 cm⁻¹, with 55% of its kinetic energy on Cl, 24% on K and 21% on Na; and the lowest mode of the waves that double the cell, at q = (1/2, 0, 1/2), is 44 cm⁻¹, moving the atoms mostly perpendicular to c, with 52% of its kinetic energy on Cl, 29% on K and 12% on Mn. A mode can be low because its atoms are heavy, so these shares needn't show which atom is held most loosely.", "At 600 K its phonons are strongly damped. Heat then also shifts their frequencies, which is left out, and can change the value by a third or more.", "A separate calculation of its harmonic spectrum, by frozen waves, found no imaginary mode at its own wavevectors.", "The remaining notes are on the crystal's structure and ground state.", "The magnetic order is undecided, since the lowest states are too close to rank with confidence.", "The gap depends on the order: in r²SCAN+U+rVV10 and on the same k-points, another state, with a net moment of 5.0 μB per formula unit, has a gap that is 0.17 eV narrower."]}, "run_times": {"this_property": ["Drawing of randomly displaced supercells: 2 s on 4 vCPUs (AMD EPYC).", "r²SCAN+U+rVV10 single point, 68 runs (spin-polarised): from 9 s (88 atoms, 1 k-point) to 54 s (110 atoms, 4 k-points) on 16 vCPUs (AMD EPYC), summing to 29 min.", "PBEsol+U single point (22 atoms, 3×3×3 k-mesh, spin-polarised): 15 s on 4 vCPUs (AMD EPYC).", "PBEsol+U single point (22 atoms, 80 k-points, spin-polarised): 13 s on 16 vCPUs (AMD EPYC).", "PBEsol+U relaxation (22 atoms, 3×3×3 k-mesh, spin-polarised, 4 steps): 9 s on 16 vCPUs (AMD EPYC).", "PBEsol+U single point with band energies, 2 runs (22 atoms, 80 k-points, spin-polarised): 10 s (bands at 25 k-points) and 21 s (bands at 34 k-points) on 16 vCPUs (AMD EPYC).", "PBEsol+U DFPT permittivity and Born charges with their ground state (22 atoms, 3×3×3 k-mesh, further k-points of its own for the field's response, spin-polarised): 43 s on 16 vCPUs (AMD EPYC).", "phono3py and FourPhonon, phonon Boltzmann transport with three-phonon scattering and randomly sampled four-phonon processes, after a fit of force constants to given forces (22 atoms, 375 three-phonon q-points): 5.2 min on 16 vCPUs (AMD EPYC).", "Together these used 9.5 vCPU-hours."]}}